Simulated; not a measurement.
{"material": "amorphous P₀.₆Al₀.₄O₂.₁ on GaN", "family": "amorphous insulators on GaN and silicon carbide", "design": {"channel": "GaN", "host": "P", "guest": "Al", "share": 0.4, "nitrogen": 0}, "what": "band alignment of amorphous P₀.₆Al₀.₄O₂.₁ on GaN(0001)", "method": "The line-up is the mean of 10 stacks in r²SCAN, and the insulator's edges are the median of 6 vibrating cells in dielectric-dependent PBE0. All were quenched with the learned potential PET-MAD. The channel's edges are HSE06's, with spin–orbit coupling. The code is our DFT code, but for the channel's lattice and spin–orbit shift and the permittivity, which are VASP's. The interfaces are abrupt, with no interlayer. A stack has a gap if r²SCAN gives it over 0.3 eV at its one k-point. The others are averaged in, and the barriers are unsound if they are the majority. The optical permittivity is from r²SCAN in VASP.", "check_against_measurements": {"summary": "Barriers for holes were compared with 18 photoemission values from three groups, mostly of simple oxides on GaN. A change of insulator within one group's values was 0.63 eV off, against 1.03 eV for predicting no change, but among the metal oxides alone it was hardly better than predicting no change. Barriers for electrons failed the same check (1.6 eV off, no better than no change), and oxynitrides, the interface's own dipole and the other properties are unchecked.", "properties": {"barrier for holes": {"bar": "missed, with an error in a change of 0.63 eV, where 0.5 was allowed and predicting no change gives 1.03", "least_change_taken_as_resolved": "0.65 eV"}}, "failed": {"barrier for electrons": "an error in a change of 1.63 eV, against a bar of 0.50 and 1.60 for predicting no change"}}, "known_limit": "Against 12 measured cases on GaN and SiC, ten of this method's conduction edges were within about 0.8 eV, as often high as low. MgO's was about 3 eV too low, and that of an oxide of Al and Ti 1.5 eV too high. So a change in the barrier for electrons between insulators was no better than predicting none.", "caveats": ["By our own rule, a cell is partly crystallised if its cations' strongest Bragg peak is over half a perfect crystal's. Glassy ones have 0.15 to 0.4 of it, and some lie between.", "The hybrid's gaps of these glasses can miss those of real films by about 2 eV either way. Silica's is 9.9 eV against a measured 8.9 (Afanas'ev and Stesmans, 2000), and MgO's barriers on GaN are 2.3 eV for holes and 0.1 for electrons, against a measured 1.2 and 2.8 (Supardan and colleagues, 2019)."], "percent_of_stacks_with_a_gap": 80.0, "channel_gap_ev": 3.154, "values": {"electron_barrier_ev": 3.724, "hole_barrier_ev": 2.367, "insulator_gap_ev": 9.245, "density_g_cm3": 2.137, "optical_permittivity": 2.066}, "standard_errors_of_sampling": {"electron_barrier_ev": 0.248, "hole_barrier_ev": 0.254, "insulator_gap_ev": 0.156, "density_g_cm3": 0.044, "optical_permittivity": 0.028}, "partly_crystallised_but_counted_with_the_rest": {"stacks": "0 of 10", "cells_of_the_glass": "0 of 6"}, "definitions": "The barrier for holes is the channel's valence edge less the insulator's, and that for electrons is the insulator's conduction edge less the channel's. By our own rule, the glass's valence edge passes over one filled level for every 20 anions, which in oxides usually puts it 0.2 to 0.7 eV under the highest, and with nitrogen can put it further. Its conduction edge passes over up to as many empty levels that are spread over fewer than ten atoms.", "run_times": ["r²SCAN and HSE06 on the channel's crystal in our DFT code (4 atoms): 11 s on 16 vCPUs (Intel Xeon).", "melt, quench and vibrations of the glass with PET-MAD, 6 runs (118 atoms): 1,364 to 1,932 s each on 4 vCPUs (AMD EPYC, Intel Xeon).", "r²SCAN relaxation of the glass in our DFT code, 6 runs (118 atoms): 126 to 935 s each on 16 vCPUs (AMD EPYC, Intel Xeon).", "levels of the glass in our DFT code, once with HSE06 and twice with dielectric-dependent PBE0, 6 runs (118 atoms): 244 to 458 s each on 16 vCPUs (AMD EPYC, Intel Xeon).", "melt and quench of the insulator on the channel with PET-MAD, 10 runs (301 atoms): 722 to 1,872 s each on 16 vCPUs (AMD EPYC, Intel Xeon).", "r²SCAN relaxation of the stack in our DFT code, 10 runs (391 atoms): 508 to 863 s each on 16 vCPUs (AMD EPYC, Intel Xeon)."]}